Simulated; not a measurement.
{"formula": "Sc4Ag2ZnIn", "space_group": "R-3m", "property": "Bader charges", "method": {"name": "r²SCAN, with Bader's analysis of the density", "program": "our DFT code", "known_error": "In our tests on over 100 crystals, our DFT code's and VASP's mean charges of an element differed by 0.01 e in the median, and by about 0.3 e at most, in perchlorates, where our DFT code's match a calculation with all the electrons."}, "notes": ["A Bader charge is not an oxidation state: in a salt it's usually smaller, and in an alloy it also counts how the atoms share the space.", "Our own script averages the atoms' charges, and gives any maximum of the density on a bond between two like atoms of a non-metal or metalloid to those atoms.", "Electrons between the atoms, as in an electride, count as an atom's unless the density has a maximum there."], "structure": {"cell": {"a": 4.857, "c": 23.804}, "sites": [["Sc", "6c", 0, 0, 0.1201], ["Sc", "6c", 0, 0, 0.3706], ["Ag", "6c", 0, 0, 0.2485], ["Zn", "3a", 0, 0, 0], ["In", "3b", 0, 0, 0.5]], "relaxed_in": "r²SCAN", "starting_structure": "a calculated one from the Alexandria database"}, "values": {"mean_charges_e": {"Sc": 1.49, "Ag": -1.52, "Zn": -1.52, "In": -1.41}, "mean_basin_volumes_Å3": {"Sc": 12.5, "Ag": 27.9, "Zn": 26.0, "In": 30.5}}, "ground_state": {"method": "r²SCAN", "program": "our DFT code", "energy_above_hull_meV_per_atom": 17, "magnetic_order": "none"}, "run_times": {"this_property": ["Our DFT code, r²SCAN single point with Bader charges (8 atoms, 500 k-points): 16 s on 4 vCPUs (AMD EPYC)."]}}